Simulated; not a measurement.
{"formula": "VCoIrGa", "space_group": "F-43m", "property": "magnetic ground state among collinear orders", "method": {"name": "r²SCAN", "program": "dft", "known_error": "On metals of V to Ni other than oxides and halides in our tests, it told rightly whether a magnet has a net moment or is an antiferromagnet in 82 of 96, made strong magnets' net moments 14% too large on average, and gave moments to 13 of 22 that have no magnetic order. Its competing phases and elements may have used any of our builds. Put on one zero, their energies agreed within 0.13 meV per atom in nine of ten, but about one magnetic run in fifty ended in another state."}, "notes": ["The moments are spins alone, and a site's is that within a sphere whose radius is about 0.4 of its atom's shortest bond.", "The values with spin–orbit coupling rest on a further run, with no atom moved and the spins started along c. All the others leave it out.", "The polarisation is averaged over about 0.1 eV.", "Moments that are too large can reverse the polarisation's sign, as they do in iron.", "In our tests r²SCAN made most magnetic metals' net moments too large, a few by over half. A weak moment can be several times too large, and even a large one may not be real."], "caution": "Some of these results are doubtful; see the notes after them.", "structure": {"cell": {"a": 5.931}, "sites": [["V", "4a", 0, 0, 0], ["Co", "4c", 0.25, 0.25, 0.25], ["Ir", "4d", 0.75, 0.75, 0.75], ["Ga", "4b", 0.5, 0.5, 0.5]], "relaxed_in": "r²SCAN", "starting_structure": "a calculated one from the Open Quantum Materials Database"}, "values": {"magnetic_order": "ferromagnetic", "kind_of_order_is_decided_in_this_method": true, "net_moment_μB_per_formula_unit": 2.0, "magnetisation_T": 0.45, "site_moments_μB": {"V": 0.42, "Co": 1.63, "Ir": 0.07}, "spin_polarisation_at_fermi_level_percent": 93, "with_spin_orbit": {"sizes_of_spin_moments_μB": {"V": 0.42, "Co": 1.63}, "net_spin_moment_μB_per_formula_unit": 2.0}, "without_it_on_the_same_k_points": {"sizes_of_spin_moments_μB": {"V": 0.42, "Co": 1.63}, "net_spin_moment_μB_per_formula_unit": 2.0}, "list_of_orders": [{"order": "parallel spins", "energy_meV_per_magnetic_atom": 0}, {"order": "spins opposed in 1/4 of the Co–Co pairs at 4.19 Å and half at 5.93 Å", "energy_meV_per_magnetic_atom": 33}, {"order": "spins opposed in 2/3 of the Co–Co pairs at 4.19 Å and none at 5.93 Å", "energy_meV_per_magnetic_atom": 53}, {"order": "spins opposed in 2/3 of the Co–Co pairs at 4.19 Å and 1/3 at 5.93 Å", "energy_meV_per_magnetic_atom": 58}]}, "ground_state": {"method": "r²SCAN", "program": "dft", "energy_above_hull_meV_per_atom": 0}, "notes_on_the_results": {"notes": ["By their coarse meshes of k-points, the list's energies can be several meV off.", "This is the lowest state found from seven collinear starts. The list's distances and energies, per Co, are from rougher runs with fewer k-points, on the structure relaxed from parallel spins. With the two compared states relaxed and with the full k-points, the best other state of short period (spins opposed in 2/3 of the pairs at 4.19 Å and none at 5.93 Å) lies 52 meV per Co higher. An order that turns over less often, as with two layers up and two down, or unevenly, as with one spin in four, lies closer to parallel spins, at +33 meV per Co in the rougher runs, but isn't counted as the best other state. The list leaves out further states, from +60 up.", "The minority spin has a gap of 0.33 eV, with the Fermi level within 0.05 eV of its lower edge."]}}